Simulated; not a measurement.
{"material": "amorphous SiO₂/largely crystalline HfO₂ with an oxide layer of 50% Sr and 50% Zr, at 10.9×10¹⁴ cations/cm²", "family": "thinner and thicker dipole layers between amorphous silica and largely crystalline hafnia", "design": {"dopant": "Zr", "codopant": "Sr", "share": 50, "cations": 12}, "added_cations_1e14_per_cm2": {"Sr": 5.44, "Zr": 5.44}, "method": "Learned potentials made this structure. NEP89 quenched the two films, and PET-MAD relaxed them, and then, with every mass set to 25 u, melted the middle of the stack at 5000 K, held it at 3200 K for 4.5 ps, cooled it to 1400 K in 9 ps and then to 100 K, and relaxed it. r²SCAN at 500 eV (PAW, Γ point, dipole correction) then relaxed it for up to 12 steps, towards 0.12 eV/Å. Atoms tagged 0 stayed where the potentials put them, and those tagged 2 moved as one body. The undoped stacks' and crystalline oxides' values were calculated beforehand in the DFT code, with the same PAW files. A threshold shift is the vacuum step of a blank, which is the same stack with a layer of HfO₂, less this stack's. The blank's layer has as many cations as this one. What HSE06 adds to the blank is taken from a blank with eight. No cell was tested for whether bonds still join the silica to the hafnia.", "check_against_measurements": "At this dose the method failed its check. With La, Al and Y, mean shifts from the blank were 0.37 V off, where predicting no shift gives 0.29, though the three came out in the measured order. From the stack with no layer, which wasn't the check's zero, they were 0.20 V off. The measured values were interpolated or scaled from other doses, and the other elements and quantities are unchecked at this one. Measured with Sr alone, in other stacks: the most negative of five caps of unknown dose (Kirsch et al., Applied Physics Letters, 2008), whose shifts were 0.25 to 0.6 V in size (Sivasubramani et al., VLSI Symposium 2007). No measured shift was compared for Zr.", "limits": "There is no silicon channel, gate metal or fixed charge, and the layer was put at the interface by hand. The potentials have no explicit long-range electrostatics. PET-MAD's energies favour large dipoles more than r²SCAN's do, so it probably exaggerates differences between layers. The slab's free faces can set its gap. The melt's height is fixed by an assumed volume for each oxide, which the added thickness mostly repeats.", "note": "This is one small glass. Its step scatters from glass to glass by 0.6 to 1.2 V, depending on the layer, so only the mean of many is a prediction. A state's shares are as the DFT code divides it among the atoms, and another division would give other shares.", "zero_of_the_shifts": "The blank only adds HfO₂ to HfO₂, which should shift nothing, yet its vacuum step lies 0.41 ± 0.05 V from that of the stack with no layer, for an unknown cause. So the zero of these shifts is unsure by about that much, and those from the blank were mostly more negative than the measured ones.", "threshold_shift_of_all_cells_V": {"mean": -0.906, "standard_error": 0.074, "cells": 127, "mean_from_the_stack_with_no_layer": -0.501}, "r2SCAN": {"vacuum_step_hafnia_less_silica_eV": -1.923, "slab_gap_eV": 3.49, "highest_filled_state_shares": {"O": 0.95, "Si": 0.04, "Hf": 0.0, "Sr": 0.01, "Zr": 0.0}, "lowest_empty_state_shares": {"O": 0.4, "Si": 0.0, "Hf": 0.6, "Sr": 0.0, "Zr": 0.0}, "threshold_shift_V": 0.251, "largest_force_left_eV_per_angstrom": 0.259, "dopants": {"Sr": {"effective_coordination_number": 5.3, "oxygen_bond_angstrom": 2.52, "share_of_its_oxygens_on_Si": 0.72, "share_of_its_oxygens_on_Hf": 0.21}, "Zr": {"effective_coordination_number": 4.95, "oxygen_bond_angstrom": 2.055, "share_of_its_oxygens_on_Si": 0.5, "share_of_its_oxygens_on_Hf": 0.38}}, "Si_O_Si_bridges": 38, "oxygens_on_one_Si": 20, "O_O_bonds": 0}, "structure_from_the_learned_potentials": {"cell_angstrom": [10.5, 10.5, 31.0], "elements": "O O O O O Si Si O Si Si Si Si O O O O O O Si O O O Si O Si Si O Si Si O O O O O O Si O O O O Si O O O O Si Si Si O O O Si Si Si O O O O O O O Si O O O Si O O Si Si O O Hf O O O Hf Hf O O O O Hf O O Hf O O Hf O Hf O O O Hf O O O O O Hf Hf O O O O O O O Hf O O O O O O O Hf Hf Hf Hf O O O O O Hf O O Hf Hf O O Hf Hf O O Hf Hf O Hf Hf O O Sr Zr O O O O O O O O O Zr Sr O Sr O Zr O Zr O O Sr Sr O O Zr O O Zr Sr", "tags": "000111011101001011000011101100111010001100010100101011000010011110001111122112112121112111222211122221122222211211121122211122222212112112111221111111111111111111111111111111", "positions_angstrom": [[0.65, 7.372, 8.914], [7.923, 1.244, 9.143], [8.606, 9.774, 6.13], [4.602, 2.445, 15.731], [6.22, 4.653, 12.662], [7.808, 6.648, 10.352], [7.054, 9.508, 6.572], [6.308, 6.822, 11.041], [8.313, 2.796, 9.483], [5.349, 5.784, 11.865], [3.577, 5.791, 7.505], [1.74, 10.18, 14.82], [9.646, 9.429, 8.437], [1.666, 3.479, 5.578], [8.808, 8.012, 10.384], [0.365, 2.667, 7.676], [2.01, 3.446, 10.364], [2.052, 5.62, 11.69], [6.63, 6.561, 7.308], [2.725, 1.775, 7.199], [2.504, 6.864, 6.906], [7.392, 6.573, 8.752], [4.788, 1.8, 17.213], [0.762, 1.391, 11.514], [7.0, 3.277, 12.198], [6.426, 0.661, 8.88], [5.914, 0.369, 10.39], [0.588, 2.943, 11.028], [10.016, 9.482, 6.869], [9.395, 3.806, 5.805], [9.801, 2.99, 10.084], [8.622, 5.708, 11.321], [2.924, 10.458, 11.345], [0.58, 0.2, 6.686], [6.029, 1.948, 12.42], [1.262, 1.297, 7.689], [8.175, 3.65, 8.118], [7.003, 2.709, 5.879], [7.238, 3.31, 10.582], [2.537, 3.86, 13.826], [0.353, 3.848, 6.529], [1.536, 0.612, 9.118], [5.041, 6.431, 7.596], [9.131, 5.105, 16.355], [3.737, 4.37, 6.759], [1.488, 4.864, 13.059], [5.783, 1.675, 6.188], [3.136, 2.977, 6.194], [8.249, 3.156, 13.145], [4.432, 2.27, 5.461], [0.411, 9.883, 13.993], [7.929, 3.869, 6.532], [2.821, 4.886, 10.451], [1.529, 0.141, 10.686], [6.676, 9.743, 8.145], [6.801, 7.912, 6.403], [5.627, 1.62, 7.822], [6.175, 0.134, 5.746], [4.567, 6.724, 12.913], [0.434, 5.36, 7.146], [0.163, 8.031, 6.453], [10.166, 8.487, 9.618], [0.492, 9.326, 10.749], [4.375, 4.861, 10.925], [5.648, 9.915, 12.841], [0.928, 6.899, 7.359], [2.892, 5.455, 8.936], [7.207, 5.324, 6.421], [6.554, 0.424, 11.925], [9.615, 3.679, 16.893], [3.518, 2.565, 17.964], [3.573, 7.648, 18.033], [10.456, 2.4, 19.898], [1.49, 0.089, 23.526], [10.234, 8.194, 25.536], [6.939, 3.943, 21.286], [6.796, 7.729, 20.149], [3.237, 1.506, 24.01], [1.684, 1.165, 19.906], [10.217, 1.234, 21.702], [6.739, 0.136, 25.481], [8.496, 8.989, 19.793], [10.235, 6.754, 24.013], [10.252, 0.935, 18.402], [4.96, 3.783, 19.793], [8.524, 5.167, 21.485], [4.986, 7.869, 23.723], [3.216, 9.164, 21.473], [1.51, 10.344, 21.408], [4.881, 1.174, 19.993], [4.987, 9.342, 25.111], [8.498, 5.34, 23.527], [3.236, 0.136, 25.482], [8.483, 7.866, 23.725], [3.236, 2.524, 20.118], [1.543, 3.685, 19.782], [9.298, 3.386, 18.49], [6.733, 8.195, 25.539], [4.986, 2.62, 23.719], [6.738, 5.385, 25.482], [4.987, 4.092, 25.11], [1.486, 5.068, 21.361], [10.153, 7.866, 17.946], [10.239, 5.385, 25.486], [3.237, 5.387, 25.484], [3.237, 8.196, 25.537], [8.498, 0.089, 23.527], [1.489, 5.339, 23.527], [10.239, 0.134, 25.484], [10.204, 7.707, 20.162], [10.09, 3.943, 21.313], [8.487, 2.617, 23.724], [3.236, 3.94, 21.636], [10.246, 9.19, 21.596], [3.241, 6.443, 21.819], [1.486, 7.867, 23.726], [8.215, 1.289, 19.78], [3.238, 7.678, 20.022], [3.235, 6.756, 24.012], [6.734, 6.756, 24.013], [1.487, 9.342, 25.112], [5.0, 6.442, 19.96], [6.697, 1.239, 21.848], [0.726, 3.593, 16.568], [4.991, 0.093, 23.526], [10.238, 2.945, 25.534], [8.487, 9.34, 25.112], [6.735, 2.946, 25.535], [1.489, 2.617, 23.722], [1.489, 4.091, 25.111], [8.482, 10.37, 21.361], [3.239, 2.945, 25.536], [6.732, 6.467, 21.874], [4.979, 5.087, 21.422], [6.736, 1.507, 24.011], [10.275, 6.468, 21.879], [5.108, 8.983, 19.724], [8.49, 4.091, 25.111], [4.97, 10.279, 21.434], [6.761, 9.202, 21.634], [6.486, 2.362, 20.08], [10.238, 1.504, 24.01], [4.988, 5.342, 23.525], [3.233, 1.208, 21.906], [8.729, 5.381, 13.847], [0.598, 9.723, 17.799], [0.379, 3.766, 12.422], [6.302, 2.116, 17.903], [8.886, 2.354, 16.168], [3.117, 5.061, 16.384], [1.908, 1.298, 14.971], [6.685, 7.45, 18.016], [8.095, 0.184, 12.244], [3.082, 9.6, 14.095], [9.423, 9.985, 16.608], [8.316, 1.005, 17.58], [3.644, 1.482, 13.018], [0.692, 5.874, 14.002], [5.012, 5.405, 17.684], [8.523, 6.43, 19.944], [4.668, 8.5, 13.792], [1.39, 9.026, 19.637], [2.648, 3.28, 15.879], [7.049, 9.918, 17.254], [5.269, 8.159, 15.606], [9.835, 1.591, 13.846], [1.038, 6.258, 16.41], [1.75, 9.407, 16.274], [1.475, 6.484, 19.903], [8.303, 8.233, 16.83], [8.421, 7.696, 15.015], [4.427, 0.23, 17.224], [5.111, 8.909, 17.477], [9.326, 8.667, 12.834]]}, "structure_after_r2SCAN": {"cell_angstrom": [10.5, 10.5, 31.0], "elements": "O O O O O Si Si O Si Si Si Si O O O O O O Si O O O Si O Si Si O Si Si O O O O O O Si O O O O Si O O O O Si Si Si O O O Si Si Si O O O O O O O Si O O O Si O O Si Si O O Hf O O O Hf Hf O O O O Hf O O Hf O O Hf O Hf O O O Hf O O O O O Hf Hf O O O O O O O Hf O O O O O O O Hf Hf Hf Hf O O O O O Hf O O Hf Hf O O Hf Hf O O Hf Hf O Hf Hf O O Sr Zr O O O O O O O O O Zr Sr O Sr O Zr O Zr O O Sr Sr O O Zr O O Zr Sr", "tags": "000111011101001011000011101100111010001100010100101011000010011110001111122112112121112111222211122221122222211211121122211122222212112112111221111111111111111111111111111111", "positions_angstrom": [[0.65, 7.372, 8.914], [7.923, 1.244, 9.143], [8.606, 9.774, 6.13], [4.134, 2.443, 15.343], [6.098, 4.773, 12.623], [7.78, 6.638, 10.323], [7.054, 9.508, 6.572], [6.275, 6.862, 10.993], [8.264, 2.802, 9.481], [5.234, 5.844, 11.742], [3.577, 5.791, 7.505], [1.392, 10.274, 14.647], [9.646, 9.429, 8.437], [1.666, 3.479, 5.578], [8.789, 7.99, 10.355], [0.365, 2.667, 7.676], [1.976, 3.42, 10.334], [1.95, 5.622, 11.598], [6.63, 6.561, 7.308], [2.725, 1.775, 7.199], [2.504, 6.864, 6.906], [7.392, 6.573, 8.752], [4.315, 1.63, 16.726], [0.857, 1.388, 11.517], [6.832, 3.378, 12.123], [6.426, 0.661, 8.88], [5.804, 0.426, 10.344], [0.558, 2.914, 10.995], [10.016, 9.482, 6.869], [9.395, 3.806, 5.805], [9.752, 2.908, 10.093], [8.569, 5.652, 11.248], [2.915, 10.263, 11.348], [0.58, 0.2, 6.686], [5.806, 2.089, 12.328], [1.262, 1.297, 7.689], [8.175, 3.65, 8.118], [7.003, 2.709, 5.879], [7.137, 3.343, 10.516], [2.356, 3.931, 13.768], [0.353, 3.848, 6.529], [1.536, 0.612, 9.118], [5.041, 6.431, 7.596], [8.35, 5.178, 16.234], [3.737, 4.37, 6.759], [1.336, 4.918, 12.965], [5.783, 1.675, 6.188], [3.136, 2.977, 6.194], [8.065, 3.234, 13.073], [4.432, 2.27, 5.461], [0.132, 9.927, 13.754], [7.929, 3.869, 6.532], [2.772, 4.862, 10.418], [1.536, 0.086, 10.674], [6.676, 9.743, 8.145], [6.801, 7.912, 6.403], [5.627, 1.62, 7.822], [6.175, 0.134, 5.746], [4.26, 6.817, 12.556], [0.434, 5.36, 7.146], [0.163, 8.031, 6.453], [10.155, 8.473, 9.607], [0.442, 9.336, 10.738], [4.329, 4.788, 10.87], [5.505, 10.053, 12.798], [0.928, 6.899, 7.359], [2.892, 5.455, 8.936], [7.207, 5.324, 6.421], [6.371, 0.576, 11.882], [9.013, 3.786, 16.676], [2.989, 2.239, 17.528], [3.005, 7.62, 17.512], [9.956, 2.232, 19.451], [1.01, -0.157, 22.99], [9.754, 7.948, 25.0], [6.476, 3.726, 20.756], [6.312, 7.5, 19.631], [2.757, 1.26, 23.473], [1.163, 0.854, 19.325], [9.727, 1.01, 21.184], [6.258, -0.11, 24.945], [8.016, 8.78, 19.261], [9.755, 6.508, 23.476], [9.765, 1.047, 17.795], [4.472, 3.516, 19.298], [8.07, 4.932, 20.93], [4.505, 7.623, 23.186], [2.757, 8.926, 20.982], [1.04, 10.09, 20.897], [4.412, 0.928, 19.485], [4.506, 9.096, 24.575], [8.017, 5.094, 22.99], [2.756, -0.11, 24.946], [8.003, 7.62, 23.188], [2.756, 2.267, 19.639], [1.071, 3.428, 19.301], [8.747, 3.449, 18.286], [6.252, 7.949, 25.003], [4.506, 2.374, 23.183], [6.258, 5.139, 24.945], [4.506, 3.846, 24.574], [1.029, 4.852, 20.834], [9.766, 7.784, 17.524], [9.759, 5.139, 24.95], [2.756, 5.141, 24.948], [2.757, 7.95, 25.001], [8.017, -0.157, 22.99], [1.008, 5.093, 22.991], [9.758, -0.112, 24.948], [9.738, 7.488, 19.646], [9.665, 3.734, 20.91], [8.007, 2.372, 23.188], [2.767, 3.713, 21.129], [9.746, 8.972, 21.085], [2.782, 6.213, 21.279], [1.006, 7.621, 23.19], [7.718, 1.032, 19.237], [2.788, 7.466, 19.481], [2.755, 6.511, 23.475], [6.254, 6.51, 23.476], [1.006, 9.096, 24.576], [4.547, 6.189, 19.37], [6.229, 1.004, 21.33], [0.127, 3.788, 16.276], [4.511, -0.153, 22.99], [9.758, 2.699, 24.997], [8.007, 9.094, 24.575], [6.254, 2.7, 24.999], [1.009, 2.371, 23.186], [1.009, 3.845, 24.575], [7.99, 10.132, 20.836], [2.758, 2.699, 25.0], [6.249, 6.233, 21.338], [4.501, 4.867, 20.87], [6.255, 1.262, 23.474], [9.805, 6.248, 21.348], [4.632, 8.749, 19.23], [8.01, 3.845, 24.575], [4.5, 10.026, 20.907], [6.289, 8.963, 21.126], [6.011, 2.133, 19.591], [9.758, 1.258, 23.474], [4.507, 5.096, 22.989], [2.717, 0.974, 21.366], [8.622, 5.429, 13.71], [0.147, 9.764, 17.512], [0.264, 3.782, 12.343], [5.808, 1.982, 17.428], [8.342, 2.44, 15.913], [2.841, 4.908, 16.446], [1.413, 1.388, 14.888], [6.202, 7.268, 17.509], [7.918, 0.391, 12.186], [2.802, 9.867, 13.984], [8.992, 9.868, 16.25], [7.805, 0.865, 17.074], [3.421, 1.672, 12.973], [0.574, 5.951, 13.906], [5.072, 5.024, 17.069], [8.043, 6.231, 19.419], [4.206, 8.672, 13.282], [0.938, 8.786, 19.219], [2.11, 3.274, 15.781], [6.595, 9.718, 16.782], [4.714, 8.07, 15.06], [9.584, 1.655, 13.724], [1.073, 6.473, 16.306], [1.351, 9.43, 16.059], [1.007, 6.242, 19.344], [7.908, 8.049, 16.474], [8.014, 7.657, 14.633], [4.044, 0.064, 16.634], [4.651, 8.723, 16.929], [8.958, 8.798, 12.704]]}, "run_times": ["melt and quench of 2 cells with the learned potential PET-MAD, 64 runs (174 atoms): 2,868 to 5,263 s each on 4 vCPUs (AMD EPYC, Intel Xeon).", "r²SCAN relaxation, 127 runs (174 atoms): 126 to 1,047 s each on 16 vCPUs (AMD EPYC, Intel Xeon).", "HSE06 single point, 4 runs (174 atoms): 421 to 773 s each on 16 vCPUs (AMD EPYC)."]}